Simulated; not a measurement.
{"formula": "Ba2MgPd4Bi3", "space_group": "P-4m2", "property": "relaxed structure and formation energy", "method": {"name": "r²SCAN+rVV10", "program": "dft"}, "notes": ["A learned potential took the relaxation's first steps, and DFT finished it. No distortion of lower symmetry was looked for, except any that an order of spins or orbitals brings, so the crystal may be unstable against one.", "The values with spin–orbit coupling rest on a further run, with no atom moved. All the others leave it out. In our tests on four compounds of Pb, formation energies lay 0.12 eV per atom below measured enthalpies on average without the coupling, and 0.03 below with it.", "The hull is built from a list of measured and predicted phases of these elements, in the same method. Most of those were relaxed by a learned potential and then loosely by DFT, which in a few left the potential's cell as it was.", "In our tests the cohesive energies of 22 transition metals missed by 0.4 eV per atom on average, and a compound carries its elements' errors in proportion.", "Without spin–orbit coupling, which lowers free atoms of Tl, Pb, Bi and Po, the cohesive energy is too high.", "The states at the Fermi level are averaged over about 0.1 eV.", "A label such as Pd1 counts that element's sites, in the structure's order.", "Our list of phases has no other structure of this formula, so none was compared."], "structure": {"cell": {"a": 4.797, "c": 10.963}, "sites": [["Ba", "2g", 0, 0.5, 0.2596], ["Mg", "1a", 0, 0, 0], ["Pd", "1c", 0.5, 0.5, 0.5], ["Pd", "1d", 0, 0, 0.5], ["Pd", "2g", 0, 0.5, 0.8783], ["Bi", "1b", 0.5, 0.5, 0], ["Bi", "2g", 0, 0.5, 0.6263]], "relaxed_in": "r²SCAN+rVV10", "before_relaxation": {"source": "a calculated one from the Alexandria database", "space_group": "P-4m2", "cell": {"a": 4.878, "c": 11.041}, "sites": [["Ba", "2g", 0, 0.5, 0.2598], ["Mg", "1a", 0, 0, 0], ["Pd", "1c", 0.5, 0.5, 0.5], ["Pd", "1d", 0, 0, 0.5], ["Pd", "2g", 0, 0.5, 0.8795], ["Bi", "1b", 0.5, 0.5, 0], ["Bi", "2g", 0, 0.5, 0.626]]}}, "values": {"formation_energy_eV_per_atom": -0.698, "energy_above_hull_meV_per_atom": 54, "cohesive_energy_eV_per_atom": 3.87, "band_gap_eV": 0.0, "states_at_fermi_level_per_eV_per_atom": 0.48, "unenhanced_sommerfeld_coefficient_mJ_per_K2_per_mol_of_atoms": 1.14, "density_g_per_cm3": 8.9, "volume_Å3_per_atom": 25.22, "magnetic_order": "none", "formation_energy_with_spin_orbit_eV_per_atom": -0.664, "band_gap_with_spin_orbit_eV": 0.0, "states_at_fermi_level_with_spin_orbit_per_eV_per_atom": 0.49, "dimensions_of_bonding": 3, "is_polar": false, "nearest_neighbours_Å": {"Mg–Pd": 2.74, "Pd–Bi": 2.74, "Ba–Pd": 3.56}, "neighbours": {"Ba": "8 Pd (4 at 3.56 and 4 at 3.71 Å), 6 Bi (4 at 3.62 and 2 at 3.72 Å) and 2 Mg at 3.72 Å [1 more Bi at 4.02 Å]", "Mg": "4 Pd at 2.74 Å, 4 Bi at 3.39 Å and 4 Ba at 3.72 Å", "Pd1 and Pd2": "4 Bi at 2.77 Å, 4 Pd at 3.39 Å and 4 Ba at 3.56 Å", "Pd3": "2 Mg at 2.74 Å, 3 Bi (2 at 2.74 and 1 at 2.76 Å) and 4 Ba at 3.71 Å", "Bi1": "4 Pd at 2.74 Å, 4 Mg at 3.39 Å and 4 Ba at 3.72 Å", "Bi2": "5 Pd (1 at 2.76 and 4 at 2.77 Å) and 4 Ba at 3.62 Å [1 more Ba at 4.02 Å]"}, "lowest_mixture_of_other_formulas": [{"formula": "BaPd2Bi2", "space_group": "P2_1/m", "share_of_atoms": 0.583, "formation_energy_eV_per_atom": -0.706, "structure_is_from": "the Materials Project"}, {"formula": "Mg3Pd5", "space_group": "Pbam", "share_of_atoms": 0.267, "formation_energy_eV_per_atom": -0.608, "structure_is_from": "the Materials Project"}, {"formula": "Ba5Bi4", "space_group": "Cmce", "share_of_atoms": 0.15, "formation_energy_eV_per_atom": -1.187, "structure_is_by_analogy": true}], "energy_above_that_mixture_meV_per_atom": 54}, "notes_on_the_results": {"notes": ["The formation energy is relative to bcc Ba, hcp Mg, fcc Pd (ferromagnetic in r²SCAN+rVV10, unlike the real metal; the moments lower that metal by about 10 meV per Pd atom) and rhombohedral Bi.", "No lower state came from starting with parallel or opposed spins."], "on_the_method": {"known_error": "On compounds with a large volume per atom in our tests, it missed measured formation enthalpies by 0.06 eV per atom and volumes by 1.7% on average. Its competing phases and elements may have used any of our builds. Put on one zero, their energies agreed within 0.13 meV per atom in nine of ten, but about one magnetic run in fifty ended in another state."}}, "run_times": {"relaxation_and_ground_state": ["The learned potential PET-MAD, first guess at the structure, which DFT may not use (10 atoms): 10 s on 4 vCPUs (AMD EPYC).", "r²SCAN+rVV10 single point, 7 runs (10 atoms): from 14 s (128 k-points, light settings) to 33 s (128 k-points, spin-polarised, light settings) on 4 vCPUs (AMD EPYC), summing to 3.0 min.", "r²SCAN+rVV10 single point, 2 runs (20 atoms, 64 k-points, spin-polarised, light settings): 17 to 21 s each on 16 vCPUs (AMD EPYC).", "r²SCAN+rVV10 relaxation (10 atoms, 144 k-points, 4 steps): 12 s on 16 vCPUs (AMD EPYC).", "r²SCAN+rVV10 single point with band energies (10 atoms, 192 k-points, bands at 101 k-points): 15 s on 16 vCPUs (AMD EPYC).", "r²SCAN+rVV10 single point with density of states (10 atoms, 72 k-points, 576-point k-mesh for the density of states): 12 s on 16 vCPUs (AMD EPYC).", "r²SCAN+rVV10+SOC single point with density of states (10 atoms, 72 k-points, 576-point k-mesh for the density of states): 38 s on 16 vCPUs (AMD EPYC).", "Together these used 43 vCPU-minutes."]}}